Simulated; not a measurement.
{"formula": "Sr3In9Ga2", "space_group": "Immm", "property": "orbital make-up of the electronic states", "method": {"name": "r²SCAN, with Löwdin's projections of the states", "program": "our DFT code", "known_error": "In our tests on 61 crystals, our DFT code and VASP agreed within 0.05 eV on a centre and 1 point on a share nine times in ten, but another choice of orbitals often changes a share by 10 to 60% of itself, and typically moves a centre by 0.1 eV, or by 0.3 for an early metal's d and 0.7 for a metal's p."}, "notes": ["Our DFT code projects the states on free atoms' orbitals, made orthogonal by Löwdin's method, and our own script averages over energy, so counts and shares are approximate.", "A shell's centre is the mean energy of the middle 80% of its filled states, over all its element's atoms, and its marks are the means around their 10% and 90% points. Its count includes its share of the bonds, so a formally empty shell has one too.", "Energies are from the Fermi level, and states are counted down to −17 eV. A shell may have gaps between its marks, so its centre is a mean and needn't be a level. Weight in a distant band can pull a mark far out, and the centre too.", "Densities of states are of both spins, and are converged to about 5%, except beside narrow peaks and in dips. Those at the Fermi level are averaged over about 0.1 eV, so beside a steep edge they take in its tail.", "The rest of the states lies in shells that aren't named, such as most elements' outer s, or in no orbital, as between the atoms. Most metals' empty p shells aren't projected on, so their neighbours' counts and shares take in part of that weight.", "The empty d shell of Sr is projected on for the shares, and not for the counts.", "The d shell of Sr is wide enough to take in part of the neighbours' states, so its weight at the Fermi level can be too high.", "These states are calculated without spin–orbit coupling, which would split In 5p."], "structure": {"cell": {"a": 4.994, "b": 10.933, "c": 13.901}, "sites": [["Sr", "2a", 0, 0, 0], ["Sr", "4i", 0, 0, 0.3111], ["In", "2d", 0.5, 0, 0.5], ["In", "8l", 0, 0.2787, 0.1444], ["In", "8l", 0, 0.3674, 0.3496], ["Ga", "4h", 0, 0.189, 0.5]], "relaxed_in": "r²SCAN", "starting_structure": "a calculated one from the Alexandria database"}, "values": {"filled_shells": {"In 5s": {"electrons_per_atom": 1.2, "centre_eV": -5.57, "lower_mark_eV": -8.6, "upper_mark_eV": -1.8}, "In 5p": {"electrons_per_atom": 2.2, "centre_eV": -2.91, "lower_mark_eV": -7.1, "upper_mark_eV": -0.6}, "Ga 4s": {"electrons_per_atom": 1.4, "centre_eV": -5.41, "lower_mark_eV": -8.7, "upper_mark_eV": -1.0}, "Ga 4p": {"electrons_per_atom": 2.0, "centre_eV": -3.11, "lower_mark_eV": -7.2, "upper_mark_eV": -0.6}}, "states_at_the_fermi_level_per_eV_per_atom": 0.33, "mean_states_per_eV_per_atom_in_ranges_from_the_fermi_level": {"−1.5 to 0 eV": 0.42, "−0.3 to 0 eV": 0.36, "0 to 0.3 eV": 0.31, "0 to 1.5 eV": 0.41}, "shares_at_the_fermi_level_percent": {"In 5p": 48, "Sr 4d": 19, "In 5s": 14, "Ga 4p": 10, "Ga 4s": 4, "the rest": 4}, "states_at_the_fermi_level_per_eV_per_atom_of_its_element": {"Sr 4d": 0.3, "In 5s": 0.073, "In 5p": 0.24, "Ga 4s": 0.1, "Ga 4p": 0.24}}, "ground_state": {"method": "r²SCAN", "program": "our DFT code", "energy_above_hull_meV_per_atom": 39, "magnetic_order": "none"}, "notes_on_the_results": {"notes": ["Within 1.5 eV of the Fermi level the density of states, per eV and atom and averaged over about 0.1 eV, is highest (0.58) at +1.35 eV. Within 1.5 eV of the Fermi level it is lowest (0.31) at +0.20 eV."]}, "run_times": {"this_property": ["Our DFT code, r²SCAN single point with density of states, 2 runs (14 atoms, 8×8×8 k-mesh, 15×15×15 k-mesh for the density of states): 2.6 to 3.8 min each on 16 vCPUs (Intel Xeon).", "Of these, the runs added for the analysis of the shells (methods run: r²SCAN) used 41 vCPU-minutes.", "Of these, the runs added for the analysis of the Fermi level (methods run: r²SCAN) used 60 vCPU-minutes.", "A calculation may also rest on runs that weren't added for it."]}}